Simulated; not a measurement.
{"formula": "MgF2", "space_group": "P4_2/mnm", "property": "the thermal expansion, the Grüneisen parameter, and the volume and bulk modulus when warm", "method": {"name": "quasi-harmonic phonons, starting from the crystal as relaxed in r²SCAN", "program": "The DFT code; the learned potential PET-OMAD; the learned potential PET-MAD; the learned potential PET-OMat", "settings": {"functional": "r2SCAN", "axes": false}, "run_in": "r²SCAN", "by_quantity": ["bulk modulus: r²SCAN, Reuss's bound at 300 K", "Grüneisen parameter: r²SCAN, quasi-harmonic to first order, at 300 K", "heat capacity: r²SCAN, quasi-harmonic to first order, at constant pressure, with the electrons' part, if any, at 300 K", "linear thermal expansion: r²SCAN, quasi-harmonic to first order, at 300 K; a mean over directions", "mean linear thermal expansion: r²SCAN, quasi-harmonic to first order; a mean over directions"], "in_general": "Phonons at a few wavevectors are calculated with the crystal pulled and pushed, after relaxing it in the chosen functional. Grüneisen's relation gives the expansion, at the volume of 0 K. Further anharmonicity and magnetic disorder are left out. For 50 simple crystals at 300 K, PBEsol and r²SCAN were typically 5–10% off measurement, and one time in ten a quarter off (Adachi, 2009; Corruccini and Gniewek, 1961; others). The DFT code gives the forces and stresses. Our own scripts take the compliance and the phonons by finite differences, and sum over the modes. Learned potentials, on structures that they relaxed, usually guide the choice of wavevectors and swelling.", "caveats": ["Learned potentials only chose its wavevectors and screened its stability.", "This first-order formula was chosen here over the full quasi-harmonic one because it matched measured expansions better, and this crystal may have been among those compared."]}, "caution": "Some of these results are doubtful; see the notes after them.", "structure": {"cell": {"a": 4.622, "c": 3.047}, "sites": [["Mg", "2a", 0, 0, 0], ["F", "4f", 0.3029, 0.3029, 0]], "relaxed_in": "r²SCAN", "starting_structure": "a measured one from the Crystallography Open Database"}, "values": {"mean_linear_thermal_expansion_at_300_K_by_r²SCAN_in_10⁻⁶/K": 9.8, "mean_linear_thermal_expansion_from_300_to_1000_K_by_r²SCAN_in_10⁻⁶/K": 12.1, "mean_Grüneisen_parameter_at_300_K_by_r²SCAN": 0.97, "thermal_pressure_coefficient_at_300_K_by_r²SCAN_in_MPa/K": 2.95, "Reuss_bulk_modulus_at_300_K_by_r²SCAN_in_GPa": "98.7 (and 104.6 at 0 K without vibrations)", "heat_capacity_at_constant_pressure_at_300_K_by_r²SCAN_in_J/(K·mol_of_atoms)": 20.4, "volume_at_300_K_with_vibrations_by_r²SCAN_in_Å³_per_atom": "11.01 (and 10.85 without them)", "mean_linear_thermal_expansion_at_300_K_in_the_full_quasi-harmonic_approximation_by_r²SCAN_in_10⁻⁶/K": 10.2, "share_of_the_positive_part_of_the_expansion_at_300_K_that_modes_with_a_negative_Grüneisen_parameter_cancel_by_r²SCAN_in_%": 6}, "notes_on_the_results": {"notes": ["Thermal expansion, quasi-harmonic to first order, in the DFT code with r²SCAN. The phonons are frozen waves at 3 special wavevectors, in supercells of up to 24 atoms, with the crystal pulled and pushed by up to 0.8%. As a check, a set that samples the zone more coarsely (one special wavevector, in a supercell of 24 atoms) gives a mean coefficient of 9.9 × 10⁻⁶/K and a mean Grüneisen parameter of 0.98. Both sets were chosen by the learned potentials PET-MAD and PET-OMat, which give 10.1 and 13.3 × 10⁻⁶/K for the mean coefficient, on structures that the potentials relaxed and DFT didn't.", "At 300 K the mean linear coefficient is 9.8 × 10⁻⁶/K. The mean coefficient is 1.8 at 100 K, 7.0 at 200 K, 11.1 at 400 K, 11.8 at 500 K, 12.5 at 700 K, 12.9 at 1000 K and 13.0 at 1300 K, and averages 12.1 from 300 to 1000 K. The modes and the stiffness are kept as at 0 K, so a real crystal's coefficient usually rises further when hot.", "At 300 K the coefficient is the mean Grüneisen parameter, 0.97, times the heat capacity, 3.06 J/(K cm³), over three times the bulk modulus, 100.3 GPa by Reuss's bound, all at the volume that zero-point motion gives at 0 K. The first two multiply to the thermal pressure coefficient, by which the pressure rises at fixed volume: 2.95 MPa/K. The full quasi-harmonic approximation, which lets the crystal soften as it swells and here, as a simplification, takes each frequency as a straight line in the strain, gives 10.2 × 10⁻⁶/K, and in insulators tends to overshoot.", "The lowest third of the modes, at 180 cm⁻¹ on average and with 73% of their kinetic energy on F, have a Grüneisen parameter of 0.12, and add 0.5 × 10⁻⁶/K to the mean coefficient. For the middle third (320 cm⁻¹, 70% on F) those are 1.29 and 4.4, and for the highest (467 cm⁻¹, 57% on F) 1.74 and 4.9. In the coarser set of wavevectors the parameters differ from these by up to 0.06, and the frequencies by up to 2%. Modes with a negative Grüneisen parameter cancel 6% of what the rest adds. In the coarser set that share is 4%.", "Zero-point motion changes the static crystal's volume by +1.12%, and warming to 300 K by a further +0.41%, which makes 11.01 Å³ per atom. That takes the bulk modulus from the static crystal's 104.6 GPa to 98.7. The heat capacity at 300 K is 20.2 J/(K·mol of atoms) at constant volume, and 20.4 at constant pressure.", "The calculated modes' frequencies follow, in cm⁻¹ at the volume of 0 K, with each one's Grüneisen parameter under an even pressure in brackets. At q = (1/4, 1/4, 0), which stands for 25.0% of the zone: 71 (−0.49), 100 (0.51), 138 (−1.02), 176 (1.38), 176 (0.33), 229 (−0.01), 253 (1.58), 267 (0.75), 294 (1.64), 298 (1.50), 358 (0.89), 406 (1.79), 417 (1.88), 430 (2.59), 431 (1.82), 467 (0.98), 522 (1.49), 584 (1.34). At q = (1/4, 1/4, 1/4), which stands for 50.0% of the zone: 128 (−0.14), 148 (0.53), 149 (−0.38), 213 (−0.18), 227 (0.78), 237 (0.52), 248 (0.85), 296 (1.27), 304 (0.92), 336 (1.51), 346 (1.41), 390 (1.78), 395 (1.13), 433 (2.70), 439 (1.78), 478 (1.81), 491 (1.59), 557 (1.24). At q = (1/4, 1/4, 1/2), which stands for 25.0% of the zone: 154 (−0.73), 173 (−0.07), 202 (−0.01), 203 (0.13), 236 (0.00), 245 (0.86), 259 (0.83), 270 (0.32), 315 (2.12), 360 (1.52), 379 (1.65), 388 (1.82), 402 (1.68), 423 (2.92), 434 (0.89), 487 (0.95), 497 (2.20), 506 (1.57). Here q is in the reciprocal axes of the conventional cell.", "In DFT the crystal is stable at the wavevectors that were calculated, near the volume that zero-point motion gives it. It is stable throughout the zone in the learned potentials PET-MAD and PET-OMat, on structures that the potentials relaxed and DFT didn't. But in the learned potential PET-OMAD, which relaxes the structure in place of DFT, the crystal has an imaginary mode of 36i cm⁻¹ at rest or under a slight strain. None of the distortions that DFT tried, frozen in with nothing relaxed, lowers its energy noticeably. If it has a very soft mode after all, DFT's wavevectors miss what that adds. Left out are defects, melting and other changes of phase, and any anharmonicity beyond the modes' shift with strain."], "on_the_method": {"caveats": ["In DFT the crystal is stable at the wavevectors that were calculated, near the volume that zero-point motion gives it. It is stable throughout the zone in the learned potentials PET-MAD and PET-OMat, on structures that the potentials relaxed and DFT didn't. But in the learned potential PET-OMAD, which relaxes the structure in place of DFT, the crystal has an imaginary mode of 36i cm⁻¹ at rest or under a slight strain."]}}, "run_times": {"this_calculation": ["The learned potential PET-OMAD, relaxation, and quasi-harmonic phonons in supercells (6-atom unit cell): 53 s on 4 vCPUs (AMD EPYC).", "The learned potential PET-MAD, relaxation, and quasi-harmonic phonons in supercells (6-atom unit cell): 68 s on 4 vCPUs (AMD EPYC).", "The learned potential PET-OMat, relaxation, and quasi-harmonic phonons in supercells (6-atom unit cell): 53 s on 4 vCPUs (AMD EPYC).", "The learned potential PET-MAD, search for soft phonons and shears in small supercells, with nothing relaxed (6-atom unit cell, 23 irreducible q-points): 44 s on 4 vCPUs (AMD EPYC).", "The learned potential PET-OMat, search for soft phonons and shears in small supercells, with nothing relaxed (6-atom unit cell, 23 irreducible q-points): 34 s on 4 vCPUs (AMD EPYC).", "r²SCAN single point, 2 runs (24 atoms, 168 k-points): 7 to 9 s each on 16 vCPUs (Intel Xeon).", "r²SCAN single point, 39 runs: from 2 s (6 atoms, 320 k-points) to 36 s (24 atoms, 36 k-points, 532 eV cutoff) on 4 vCPUs (Intel Xeon), summing to 11 min.", "Together these used 63 vCPU-minutes."]}}